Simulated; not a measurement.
{"formula": "AlAs3O9", "space_group": "Cc", "property": "infrared spectrum", "method": {"name": "r²SCAN, from the harmonic vibrations at Γ and the Born charges", "program": "dft", "known_error": "In our tests of r²SCAN on 200 measured infrared and Raman lines of 41 crystals, half of the frequencies were within 1.6% and nine in ten within 7%, soft ones worst, but no intensity was compared with a measurement."}, "notes": ["By symmetry, the optical modes are 37A′ + 38A″, seen in both Raman and infrared spectra.", "Only a few kinds of bond are examined in naming a mode's motion, so it may also stretch others.", "The lines are at their harmonic, transverse frequencies. Stability away from Γ wasn't calculated. Intensities are areas, averaged over directions and for a mole of the formula as it's written. A relative one has the largest as 100. Brackets give the direction of the field that is absorbed. Only the main shares of the kinetic energy are given.", "The remaining notes are on the crystal's structure and ground state.", "The gap in r²SCAN is typically 20 to 30% too narrow, by our tests."], "caution": "Some of these results are doubtful; see the notes after them.", "structure": {"cell": {"a": 13.337, "b": 6.591, "c": 9.596, "beta": 126.55}, "sites": [["Al", "4a", 0, 0.233, 0], ["As", "4a", 0.1271, 0.1036, 0.8158], ["As", "4a", 0.2391, 0.468, 0.7317], ["As", "4a", 0.3711, 0.0826, 0.681], ["O", "4a", 0.0114, 0.106, 0.8326], ["O", "4a", 0.1123, 0.038, 0.1647], ["O", "4a", 0.145, 0.3515, 0.7758], ["O", "4a", 0.1455, 0.3772, 0.0721], ["O", "4a", 0.2688, 0.2813, 0.6321], ["O", "4a", 0.2768, 0.077, 0.0062], ["O", "4a", 0.3613, 0.4411, 0.4152], ["O", "4a", 0.4064, 0.0384, 0.3544], ["O", "4a", 0.4823, 0.1678, 0.6705]], "relaxed_in": "r²SCAN", "starting_structure": "a calculated one from the Alexandria database"}, "values": {"infrared_active_lines": 75, "strongest_line_cm-1": 850, "its_intensity_km_per_mol": 1089, "total_intensity_km_per_mol": 8783, "highest_polar_longitudinal_frequency_cm-1": 1040, "lines": [{"frequency_cm-1": 84, "symmetry": "A′ (⊥ b)", "relative_intensity": 0, "raman_active": true, "kinetic_energy": "O 68%, As 31%"}, {"frequency_cm-1": 95, "symmetry": "A″ (∥ b)", "relative_intensity": 0, "raman_active": true, "kinetic_energy": "O 76%, As 21%"}, {"frequency_cm-1": 96, "symmetry": "A″ (∥ b)", "relative_intensity": 0, "raman_active": true, "kinetic_energy": "As 53%, O 45%"}, {"frequency_cm-1": 115, "symmetry": "A″ (∥ b)", "relative_intensity": 0, "raman_active": true, "kinetic_energy": "O 51%, As 47%"}, {"frequency_cm-1": 121, "symmetry": "A′ (⊥ b)", "relative_intensity": 0, "raman_active": true, "kinetic_energy": "O 68%, As 28%"}, {"frequency_cm-1": 122, "symmetry": "A″ (∥ b)", "relative_intensity": 0, "raman_active": true, "kinetic_energy": "O 51%, As 46%"}, {"frequency_cm-1": 126, "symmetry": "A′ (⊥ b)", "relative_intensity": 0, "raman_active": true, "kinetic_energy": "O 59%, As 38%"}, {"frequency_cm-1": 143, "symmetry": "A′ (⊥ b)", "relative_intensity": 0, "raman_active": true, "kinetic_energy": "As 58%, O 39%"}, {"frequency_cm-1": 152, "symmetry": "A″ (∥ b)", "relative_intensity": 0, "raman_active": true, "kinetic_energy": "O 72%, As 27%"}, {"frequency_cm-1": 167, "symmetry": "A″ (∥ b)", "relative_intensity": 0, "raman_active": true, "kinetic_energy": "O 48%, As 45%"}, {"frequency_cm-1": 169, "symmetry": "A′ (⊥ b)", "relative_intensity": 1, "raman_active": true, "kinetic_energy": "O 58%, As 38%"}, {"frequency_cm-1": 182, "symmetry": "A″ (∥ b)", "relative_intensity": 0, "raman_active": true, "kinetic_energy": "O 65%, As 35%"}, {"frequency_cm-1": 182, "symmetry": "A′ (⊥ b)", "relative_intensity": 0, "raman_active": true, "kinetic_energy": "O 69%, As 30%"}, {"frequency_cm-1": 192, "symmetry": "A″ (∥ b)", "relative_intensity": 0, "raman_active": true, "kinetic_energy": "O 72%, As 28%"}, {"frequency_cm-1": 203, "symmetry": "A′ (⊥ b)", "relative_intensity": 3, "raman_active": true, "kinetic_energy": "O 62%, As 34%"}, {"frequency_cm-1": 212, "symmetry": "A′ (⊥ b)", "relative_intensity": 2, "raman_active": true, "kinetic_energy": "O 69%, As 25%"}, {"frequency_cm-1": 213, "symmetry": "A′ (⊥ b)", "relative_intensity": 0, "raman_active": true, "kinetic_energy": "O 53%, As 43%"}, {"frequency_cm-1": 217, "symmetry": "A″ (∥ b)", "relative_intensity": 0, "raman_active": true, "kinetic_energy": "O 54%, As 42%"}, {"frequency_cm-1": 231, "symmetry": "A′ (⊥ b)", "relative_intensity": 0, "raman_active": true, "kinetic_energy": "O 84%"}, {"frequency_cm-1": 233, "symmetry": "A″ (∥ b)", "relative_intensity": 0, "raman_active": true, "kinetic_energy": "O 67%, As 31%"}, {"frequency_cm-1": 251, "symmetry": "A″ (∥ b)", "relative_intensity": 5, "raman_active": true, "kinetic_energy": "O 75%, As 22%"}, {"frequency_cm-1": 267, "symmetry": "A′ (⊥ b)", "relative_intensity": 3, "raman_active": true, "kinetic_energy": "O 69%, As 29%"}, {"frequency_cm-1": 269, "symmetry": "A″ (∥ b)", "relative_intensity": 13, "raman_active": true, "kinetic_energy": "O 63%, As 25%"}, {"frequency_cm-1": 269, "symmetry": "A′ (⊥ b)", "relative_intensity": 0, "raman_active": true, "kinetic_energy": "O 72%, As 26%"}, {"frequency_cm-1": 279, "symmetry": "A′ (⊥ b)", "relative_intensity": 2, "raman_active": true, "kinetic_energy": "O 76%, As 17%"}, {"frequency_cm-1": 280, "symmetry": "A″ (∥ b)", "relative_intensity": 5, "raman_active": true, "kinetic_energy": "O 64%, As 28%"}, {"frequency_cm-1": 288, "symmetry": "A″ (∥ b)", "relative_intensity": 11, "raman_active": true, "kinetic_energy": "O 76%"}, {"frequency_cm-1": 292, "symmetry": "A″ (∥ b)", "relative_intensity": 0, "raman_active": true, "kinetic_energy": "O 79%, As 16%"}, {"frequency_cm-1": 304, "symmetry": "A′ (⊥ b)", "relative_intensity": 29, "raman_active": true, "kinetic_energy": "O 71%, As 19%"}, {"frequency_cm-1": 307, "symmetry": "A″ (∥ b)", "relative_intensity": 0, "raman_active": true, "kinetic_energy": "O 54%, As 34%"}, {"frequency_cm-1": 312, "symmetry": "A′ (⊥ b)", "relative_intensity": 2, "raman_active": true, "kinetic_energy": "O 73%, As 22%"}, {"frequency_cm-1": 317, "symmetry": "A″ (∥ b)", "relative_intensity": 24, "raman_active": true, "kinetic_energy": "O 65%, Al 30%"}, {"frequency_cm-1": 332, "symmetry": "A′ (⊥ b)", "relative_intensity": 42, "raman_active": true, "kinetic_energy": "O 57%, Al 27%, As 16%"}, {"frequency_cm-1": 338, "symmetry": "A′ (⊥ b)", "relative_intensity": 7, "raman_active": true, "kinetic_energy": "O 74%"}, {"frequency_cm-1": 340, "symmetry": "A″ (∥ b)", "relative_intensity": 2, "raman_active": true, "kinetic_energy": "O 83%"}, {"frequency_cm-1": 345, "symmetry": "A″ (∥ b)", "relative_intensity": 19, "raman_active": true, "kinetic_energy": "O 84%"}, {"frequency_cm-1": 348, "symmetry": "A′ (⊥ b)", "relative_intensity": 2, "raman_active": true, "kinetic_energy": "O 82%"}, {"frequency_cm-1": 355, "symmetry": "A″ (∥ b)", "relative_intensity": 2, "raman_active": true, "kinetic_energy": "O 69%, As 16%"}, {"frequency_cm-1": 362, "symmetry": "A″ (∥ b)", "relative_intensity": 0, "raman_active": true, "kinetic_energy": "O 78%, As 17%"}, {"frequency_cm-1": 366, "symmetry": "A′ (⊥ b)", "relative_intensity": 19, "raman_active": true, "kinetic_energy": "O 69%, Al 19%"}, {"frequency_cm-1": 376, "symmetry": "A′ (⊥ b)", "relative_intensity": 0, "raman_active": true, "kinetic_energy": "O 86%"}, {"frequency_cm-1": 395, "symmetry": "A′ (⊥ b)", "relative_intensity": 14, "raman_active": true, "kinetic_energy": "O 80%"}, {"frequency_cm-1": 398, "symmetry": "A″ (∥ b)", "relative_intensity": 6, "raman_active": true, "kinetic_energy": "O 80%"}, {"frequency_cm-1": 417, "symmetry": "A′ (⊥ b)", "relative_intensity": 1, "raman_active": true, "kinetic_energy": "O 75%, As 16%"}, {"frequency_cm-1": 429, "symmetry": "A″ (∥ b)", "relative_intensity": 2, "raman_active": true, "kinetic_energy": "O 78%, As 19%"}, {"frequency_cm-1": 440, "symmetry": "A′ (⊥ b)", "relative_intensity": 23, "raman_active": true, "kinetic_energy": "O 48%, Al 33%, As 19%"}, {"frequency_cm-1": 456, "symmetry": "A″ (∥ b)", "relative_intensity": 0, "raman_active": true, "kinetic_energy": "O 63%, Al 20%, As 17%"}, {"frequency_cm-1": 458, "symmetry": "A′ (⊥ b)", "relative_intensity": 4, "raman_active": true, "kinetic_energy": "O 55%, As 31%"}, {"frequency_cm-1": 466, "symmetry": "A″ (∥ b)", "relative_intensity": 19, "raman_active": true, "kinetic_energy": "O 44%, Al 38%, As 18%"}, {"frequency_cm-1": 479, "symmetry": "A′ (⊥ b)", "relative_intensity": 18, "raman_active": true, "kinetic_energy": "O 48%, As 26%, Al 26%"}, {"frequency_cm-1": 486, "symmetry": "A″ (∥ b)", "relative_intensity": 0, "raman_active": true, "kinetic_energy": "O 50%, As 31%, Al 19%"}, {"frequency_cm-1": 505, "symmetry": "A′ (⊥ b)", "relative_intensity": 25, "raman_active": true, "kinetic_energy": "O 54%, Al 27%, As 19%"}, {"frequency_cm-1": 506, "symmetry": "A′ (⊥ b)", "relative_intensity": 23, "raman_active": true, "kinetic_energy": "O 51%, Al 32%, As 17%"}, {"frequency_cm-1": 510, "symmetry": "A″ (∥ b)", "relative_intensity": 2, "raman_active": true, "kinetic_energy": "O 57%, Al 22%, As 21%"}, {"frequency_cm-1": 537, "symmetry": "A″ (∥ b)", "relative_intensity": 13, "raman_active": true, "kinetic_energy": "O 47%, Al 36%, As 17%"}, {"frequency_cm-1": 552, "symmetry": "A′ (⊥ b)", "relative_intensity": 15, "raman_active": true, "kinetic_energy": "O 64%, As 33%"}, {"frequency_cm-1": 561, "symmetry": "A″ (∥ b)", "relative_intensity": 0, "raman_active": true, "kinetic_energy": "O 64%, As 30%"}, {"frequency_cm-1": 813, "symmetry": "A′ (⊥ b)", "relative_intensity": 63, "raman_active": true, "kinetic_energy": "O 93%", "motion": "stretches As–O"}, {"frequency_cm-1": 838, "symmetry": "A″ (∥ b)", "relative_intensity": 0, "raman_active": true, "kinetic_energy": "O 90%", "motion": "stretches As–O"}, {"frequency_cm-1": 850, "symmetry": "A″ (∥ b)", "relative_intensity": 100, "raman_active": true, "kinetic_energy": "O 89%", "motion": "stretches As–O"}, {"frequency_cm-1": 852, "symmetry": "A′ (⊥ b)", "relative_intensity": 5, "raman_active": true, "kinetic_energy": "O 87%", "motion": "stretches As–O"}, {"frequency_cm-1": 891, "symmetry": "A′ (⊥ b)", "relative_intensity": 99, "raman_active": true, "kinetic_energy": "O 88%", "motion": "stretches As–O"}, {"frequency_cm-1": 893, "symmetry": "A″ (∥ b)", "relative_intensity": 19, "raman_active": true, "kinetic_energy": "O 87%", "motion": "stretches As–O"}, {"frequency_cm-1": 923, "symmetry": "A′ (⊥ b)", "relative_intensity": 3, "raman_active": true, "kinetic_energy": "O 79%, As 20%", "motion": "stretches As–O"}, {"frequency_cm-1": 931, "symmetry": "A″ (∥ b)", "relative_intensity": 0, "raman_active": true, "kinetic_energy": "O 82%, As 18%", "motion": "stretches As–O"}, {"frequency_cm-1": 938, "symmetry": "A″ (∥ b)", "relative_intensity": 1, "raman_active": true, "kinetic_energy": "O 91%", "motion": "stretches As–O"}, {"frequency_cm-1": 941, "symmetry": "A′ (⊥ b)", "relative_intensity": 9, "raman_active": true, "kinetic_energy": "O 94%", "motion": "stretches As–O"}, {"frequency_cm-1": 943, "symmetry": "A′ (⊥ b)", "relative_intensity": 48, "raman_active": true, "kinetic_energy": "O 87%", "motion": "stretches As–O"}, {"frequency_cm-1": 952, "symmetry": "A″ (∥ b)", "relative_intensity": 25, "raman_active": true, "kinetic_energy": "O 85%", "motion": "stretches As–O"}, {"frequency_cm-1": 964, "symmetry": "A′ (⊥ b)", "relative_intensity": 20, "raman_active": true, "kinetic_energy": "O 88%", "motion": "stretches As–O"}, {"frequency_cm-1": 971, "symmetry": "A″ (∥ b)", "relative_intensity": 0, "raman_active": true, "kinetic_energy": "O 93%", "motion": "stretches As–O"}, {"frequency_cm-1": 974, "symmetry": "A″ (∥ b)", "relative_intensity": 9, "raman_active": true, "kinetic_energy": "O 89%", "motion": "stretches As–O"}, {"frequency_cm-1": 976, "symmetry": "A′ (⊥ b)", "relative_intensity": 24, "raman_active": true, "kinetic_energy": "O 87%", "motion": "stretches As–O"}, {"frequency_cm-1": 994, "symmetry": "A′ (⊥ b)", "relative_intensity": 15, "raman_active": true, "kinetic_energy": "O 90%", "motion": "stretches As–O"}, {"frequency_cm-1": 1040, "symmetry": "A″ (∥ b)", "relative_intensity": 0, "raman_active": true, "kinetic_energy": "O 82%, As 18%", "motion": "stretches As–O"}]}, "ground_state": {"method": "r²SCAN", "program": "dft", "energy_above_hull_meV_per_atom": 29, "magnetic_order": "none"}, "notes_on_the_results": {"notes": ["The second strongest line, at 891 cm⁻¹, is 99% as strong as the strongest, so a small error could make them change places.", "The Born charges, as means over directions and each element's atoms, are 3.63 for Al, 3.72 for As and −1.64 for O. A line's dipole needn't follow from the mean Born charges, since their principal values run from −3.53 to −0.90 for O."]}, "run_times": {"this_property": ["r²SCAN DFPT Γ-point phonons, permittivity and Born charges with their ground state (26 atoms, 36 k-points, further k-points of its own for the field's response): 2.0 min on 16 vCPUs (Intel Xeon)."]}}